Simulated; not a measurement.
{"formula": "Ga2Te2IBr", "space_group": "Cm", "property": "band gap", "method": {"name": "HSE06, without phonons or spin–orbit coupling, but for the values that name the coupling", "program": "dft", "known_error": "In our tests on 150 semiconductors to which it gave 1 to 4 eV, HSE06 missed the measured gap by 0.3 eV on average, and was up to about 1 eV too narrow in ionic ones."}, "notes": ["HSE06's band edges were sought on its k-mesh, at points where the ground state's bands lie at or near their edges, and where its own levels pointed to a narrower gap. So a place that symmetry doesn't fix is usually taken from those bands, and is only rough.", "The change that spin–orbit coupling makes to the gap is from HSE06 made self-consistent with it.", "In our tests on 16 gaps under 4 eV, HSE06 with the coupling was 0.2 eV narrower than measured on average, and it can be 1 eV narrower in an ionic crystal.", "Coordinates of k are in the reciprocal axes of the conventional cell."], "caution": "The crystal's structure or ground state is in some doubt; see the notes after the results.", "structure": {"cell": {"a": 15.564, "b": 4.091, "c": 6.696, "beta": 95.21}, "sites": [["Ga", "2a", 0, 0, 0], ["Ga", "2a", 0.3353, 0, 0.0834], ["Te", "2a", 0.499, 0, 0.2522], ["Te", "2a", 0.8365, 0, 0.8306], ["I", "2a", 0.2252, 0, 0.3345], ["Br", "2a", 0.1019, 0, 0.7696]], "relaxed_in": "r²SCAN+rVV10", "starting_structure": "a calculated one from the Open Quantum Materials Database"}, "values": {"band_gap_eV": 1.71, "gap_type": "indirect", "valence_top_at": "Γ", "conduction_bottom_at": "near k = (0.29, 0, −0.44)", "least_direct_gap_eV": 1.9, "least_direct_gap_at": "near k = (0.36, 0, −0.37)", "band_gap_with_spin_orbit_eV": 1.39, "least_direct_gap_with_spin_orbit_eV": 1.73}, "ground_state": {"method": "r²SCAN+rVV10", "program": "dft", "energy_above_hull_meV_per_atom": 46, "band_gap_eV": 1.19, "band_gap_with_spin_orbit_eV": 0.92, "magnetic_order": "none"}, "notes_on_the_results": {"notes": ["The remaining notes are on the crystal's structure and ground state.", "The crystal's relaxation moved far from the starting structure."]}, "run_times": {"this_property": ["HSE06 single point with band energies, 2 runs (6 atoms, bands at 4 k-points): 13 s (25 k-points) and 26 s (80 k-points) on 16 vCPUs (Intel Xeon).", "HSE06+SOC single point with band energies (6 atoms, 25 k-points, bands at 4 k-points): 91 s on 16 vCPUs (Intel Xeon).", "Together these used 35 vCPU-minutes."]}}